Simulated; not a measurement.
{"formula": "Pd3Bi2Sb", "space_group": "Cmcm", "property": "Mössbauer parameters", "of": {"nucleus": "121Sb"}, "method": {"name": "r²SCAN", "program": "dft", "known_error": "In our tests its isomer shifts missed 16 measured ones by 0.5 mm/s on average, and its quadrupole couplings missed 83 measured ones of various elements, three of them Sb's, by 10% in the median."}, "notes": ["The parameters are for atoms at rest. Velocities are for the γ ray of 37.13 keV. The coupling is eQVzz, for the ground level's tabulated quadrupole moment Q of −543 mb (Stone, IAEA, INDC(NDS)-0833, 2021).", "The isomer shift is against InSb, from the density at the nucleus by a straight line that is fitted to the measured shifts of 16 sites. In our tests that line put InSb itself at +0.47 mm/s, and not at zero. How well it ranks similar crystals hasn't been tested.", "Spin–orbit coupling is left out, which can move the gradients at and beside Bi and Sb. In our tests it moved some heavy elements' by next to nothing, and Bi's in Bi₂Se₃ by over half."], "caution": "Some of these results are doubtful; see the notes after them.", "structure": {"cell": {"a": 12.512, "b": 7.335, "c": 5.737}, "sites": [["Pd", "4a", 0, 0, 0], ["Pd", "8e", 0.3479, 0, 0], ["Bi", "8g", 0.1724, 0.1645, 0.25], ["Sb", "4c", 0, 0.6806, 0.25]], "relaxed_in": "r²SCAN", "starting_structure": "a calculated one from the Alexandria database"}, "values": {"sites": {"Sb": {"isomer_shift_mm_per_s": -0.26, "quadrupole_coupling_mm_per_s": 1.29, "Vzz_1e21_V_per_m2": -2.94, "asymmetry": 0.24, "Vzz_axis": "along b"}}}, "ground_state": {"method": "r²SCAN", "program": "dft", "energy_above_hull_meV_per_atom": 0, "magnetic_order": "none"}, "notes_on_the_results": {"notes": ["At Sb, a coarser mesh of k-points changes the quadrupole coupling by 0.22 mm/s.", "By Löwdin's projections, Sb's valence shell holds 1.68 s and 3.30 p electrons, of which the p orbital along the axis of Vzz holds 1.12 electrons, and the two across it 1.09 each on average. These counts move charge from anions to cations, so they compare only between sites with like neighbours, and to about 0.03 electron. In our tests an imbalance of under 0.2 electron followed the gradient poorly. In a few test crystals an s electron was worth about −19 mm/s of shift, and a p electron +1."]}, "run_times": {"this_property": ["r²SCAN single point with electric field gradients (12 atoms, 756 k-points): 20 s on 16 vCPUs (AMD EPYC).", "r²SCAN single point with electric field gradients (12 atoms, 320 k-points): 32 s on 4 vCPUs (AMD EPYC).", "r²SCAN single point (12 atoms, 320 k-points): 65 s on 4 vCPUs (AMD EPYC).", "Together these used 12 vCPU-minutes."]}}